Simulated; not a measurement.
{"formula": "Cu9Au2Ge", "space_group": "P4/mmm", "property": "Mössbauer parameters", "of": {"nucleus": "197Au"}, "method": {"name": "r²SCAN", "program": "dft", "known_error": "Those of linear gold(I) were 11 to 38% too small, and those of square-planar gold(III) up to 1.9 mm/s off, most of all where the measured one is near zero."}, "notes": ["Spin–orbit coupling is left out, which can move the gradients at and beside Au. In our tests it moved some heavy elements' by next to nothing, and Bi's in Bi₂Se₃ by over half.", "The line was fitted to shifts from −1.47 to +2.45 mm/s, so one outside that range may be further off."], "values": {"sites": {"Au": {"isomer_shift_mm_per_s": null, "quadrupole_splitting_mm_per_s": 0.24, "Vzz_1e21_V_per_m2": 2.28, "asymmetry": 0, "Vzz_axis": "along c"}}}, "structure": {"cell": {"a": 3.736, "c": 11.023}, "sites": [["Cu", "1a", 0, 0, 0], ["Cu", "2e", 0, 0.5, 0.5], ["Cu", "2g", 0, 0, 0.3287], ["Cu", "4i", 0, 0.5, 0.1598], ["Au", "2h", 0.5, 0.5, 0.3319], ["Ge", "1c", 0.5, 0.5, 0]], "relaxed_in": "r²SCAN", "starting_structure": "a calculated one from the Alexandria database"}, "ground_state": {"method": "r²SCAN", "program": "dft", "energy_above_hull_meV_per_atom": 16, "magnetic_order": "none"}, "notes_on_the_results": {"notes": ["The parameters are for atoms at rest. Velocities are for the γ ray of 77.3 keV. The splitting has the sign of eQVzz, for the ground level's tabulated quadrupole moment Q of +547 mb (Stone, IAEA, INDC(NDS)-0833, 2021).", "At Au the isomer shift comes out as +2.77 mm/s.", "By Löwdin's projections in the DFT code, Au's d orbitals hold 9.74 electrons, and dxy + dx²−y² − (dxz + dyz)/2 − dz² is 0.00, with z along the axis of Vzz. These counts move charge from anions to cations, so they compare only between sites with like neighbours, and to about 0.03 electron. A positive imbalance makes Vzz more positive, but uneven p orbitals, which aren't counted, often outweigh it.", "The isomer shift is against a source in Pt, from the density at the nucleus by a straight line that is fitted to the measured shifts of 12 sites. It misses those by nearly a fifth of their range, so the shift isn't given as a value."]}, "run_times": {"this_property": ["r²SCAN single point with electric field gradients (12 atoms, 1,152 k-points): 80 s on 4 vCPUs (Intel Xeon).", "r²SCAN single point with electric field gradients on a coarser k-mesh as a check (12 atoms, 588 k-points): 25 s on 4 vCPUs (Intel Xeon).", "r²SCAN single point (12 atoms, 588 k-points): 54 s on 4 vCPUs (AMD EPYC).", "Together these used 11 vCPU-minutes."]}}